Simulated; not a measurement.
{"formula": "ScTaC", "space_group": "Pmmn", "property": "plasma frequency and Fermi velocity", "method": {"name": "r²SCAN", "program": "The DFT code and BoltzTraP2 26.3.1", "known_error": "In our tests on 28 metals, its plasma frequencies missed the measured ones by 13% in the median and were mostly too high, most of all in the magnets Fe and FeSn, at 1.7 and 2.6 times the measured."}, "notes": ["BoltzTraP2 interpolated the bands from 360 irreducible k-points. The sums over the Fermi surface are at 300 K, without spin–orbit coupling. The plasma frequency is Drude's, unscreened. All electrons are taken to have one mean free path λ, which isn't calculated. Correlations that make electrons heavier are left out."], "values": {"plasma_frequency_eV": 3.37, "rms_fermi_velocity_1e5_m_per_s": 4.68, "resistivity_times_mean_free_path_1e-16_ohm_m2": 22.0, "lowest_plasma_frequency_eV": 1.71, "highest_plasma_frequency_eV": 4.31, "resistivity_times_mean_free_path_along_best_axis_1e-16_ohm_m2": 12.8, "resistivity_times_mean_free_path_along_worst_axis_1e-16_ohm_m2": 79.3}, "structure": {"origin_choice": 2, "cell": {"a": 3.249, "b": 4.357, "c": 6.544}, "sites": [["Sc", "2a", 0.25, 0.25, 0.1378], ["Ta", "2a", 0.25, 0.25, 0.6011], ["C", "2b", 0.25, 0.75, 0.6253]], "relaxed_in": "r²SCAN", "starting_structure": "a calculated one from the Alexandria database"}, "ground_state": {"method": "r²SCAN", "program": "dft", "energy_above_hull_meV_per_atom": 6, "magnetic_order": "none"}, "notes_on_the_results": {"notes": ["The plasma frequency is 4.31 eV along b, 3.54 along a and 1.71 along c, with a root mean square of 3.37. On their own k-mesh, these sums have 0.31 states per eV and atom at the Fermi level.", "The resistivity times λ is 12.8 × 10⁻¹⁶ Ω m² along b, 22.0 along a and 79.3 along c, with a harmonic mean of 22.0."]}, "run_times": {"this_property": ["r²SCAN single point with band energies, 2 runs (6 atoms, 480 k-points): 13 s (bands at 140 k-points) and 14 s (bands at 320 k-points) on 4 vCPUs (AMD EPYC).", "r²SCAN single point with band energies (6 atoms, 480 k-points, bands at 360 k-points): 5 s on 16 vCPUs (AMD EPYC).", "BoltzTraP2, band interpolation and Boltzmann transport, 2 runs (6 atoms, 4 bands): 4 s (140 irreducible k-points) and 5 s (360 irreducible k-points) on 4 vCPUs (AMD EPYC).", "Together these used 3.7 vCPU-minutes."]}}